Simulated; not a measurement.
{"formula": "BaInSn4", "space_group": "Immm", "property": "relaxed structure and formation energy", "method": {"name": "r²SCAN", "program": "dft", "known_error": "On alloys and other crystals with few anions or none in our tests, it missed measured formation enthalpies by 0.05 eV per atom and volumes by 1.5% on average. Its competing phases and elements may have used any of our builds. Put on one zero, their energies agreed within 0.13 meV per atom in nine of ten, but about one magnetic run in fifty ended in another state."}, "notes": ["A learned potential took the relaxation's first steps, and DFT finished it. No distortion of lower symmetry was looked for, except any that an order of spins or orbitals brings, so the crystal may be unstable against one.", "The values with spin–orbit coupling rest on a further run, with no atom moved. All the others leave it out.", "The hull is built from a list of measured and predicted phases of these elements, in the same method. Most of those were relaxed by a learned potential and then loosely by DFT, which in a few left the potential's cell as it was.", "The states at the Fermi level are averaged over about 0.1 eV.", "The formation energy is relative to bcc Ba, tetragonal In and grey Sn.", "Our list of phases has no other structure of this formula, so none was compared.", "r²SCAN puts grey tin, the reference for Sn, about 0.1 eV per atom too far below white tin, the metal (against the real difference in Mehl et al., arXiv:2010.07168). So a metal's formation energy can be about 0.1 eV too high for each Sn atom, as our fit to measured intermetallics also finds, with a wide scatter. That changes its energy above the hull only where elemental Sn is a competing phase."], "values": {"formation_energy_eV_per_atom": -0.323, "energy_above_hull_meV_per_atom": 45, "cohesive_energy_eV_per_atom": 3.24, "band_gap_eV": 0.0, "states_at_fermi_level_per_eV_per_atom": 0.34, "unenhanced_sommerfeld_coefficient_mJ_per_K2_per_mol_of_atoms": 0.81, "density_g_per_cm3": 6.48, "volume_Å3_per_atom": 31.04, "magnetic_order": "none", "formation_energy_with_spin_orbit_eV_per_atom": -0.324, "band_gap_with_spin_orbit_eV": 0.0, "states_at_fermi_level_with_spin_orbit_per_eV_per_atom": 0.35, "dimensions_of_bonding": 3, "is_polar": false, "nearest_neighbours_Å": {"Sn–Sn": 2.94, "In–Sn": 3.3, "Ba–Sn": 3.7}, "neighbours": {"Ba": "12 Sn (8 at 3.70 and 4 at 3.92 Å) and 2 In at 3.71 Å", "In": "8 Sn at 3.30 Å and 2 Ba at 3.71 Å", "Sn": "3 Sn (1 at 2.94 and 2 at 2.98 Å), 2 In at 3.30 Å and 3 Ba (2 at 3.70 and 1 at 3.92 Å) [1 more Sn at 3.75 Å]"}, "lowest_mixture_of_other_formulas": [{"formula": "Sn", "share_of_atoms": 0.417}, {"formula": "BaSn2", "space_group": "P-3m1", "share_of_atoms": 0.375, "formation_energy_eV_per_atom": -0.696, "structure_is_from": "the Materials Project"}, {"formula": "BaIn4", "space_group": "I4/mmm", "share_of_atoms": 0.208, "formation_energy_eV_per_atom": -0.513, "structure_is_from": "the Materials Project"}], "energy_above_that_mixture_meV_per_atom": 45}, "structure": {"cell": {"a": 4.552, "b": 7.422, "c": 11.025}, "sites": [["Ba", "2a", 0, 0, 0], ["In", "2d", 0.5, 0, 0.5], ["Sn", "8l", 0, 0.1983, 0.3298]], "relaxed_in": "r²SCAN", "before_relaxation": {"source": "a calculated one from the Alexandria database", "space_group": "Immm", "cell": {"a": 4.668, "b": 7.415, "c": 10.874}, "sites": [["Ba", "2a", 0, 0, 0], ["In", "2d", 0.5, 0, 0.5], ["Sn", "8l", 0, 0.2018, 0.3321]]}}, "notes_on_the_results": {"notes": ["The relaxed crystal is itself among the listed phases, one from Alexandria.", "No moments survive from a start with parallel spins."]}, "run_times": {"relaxation_and_ground_state": ["The learned potential PET-MAD, first guess at the structure, which DFT may not use (6 atoms): 12 s on 4 vCPUs (AMD EPYC).", "r²SCAN single point, 4 runs (6 atoms): from 7 s (192 k-points, light settings) to 14 s (540 k-points) on 4 vCPUs (AMD EPYC), summing to 43 s.", "r²SCAN relaxation, 2 runs (6 atoms): 10 s (256 k-points, 6 steps) and 11 s (540 k-points, 4 steps) on 16 vCPUs (AMD EPYC).", "r²SCAN single point with band energies (6 atoms, 288 k-points, bands at 193 k-points): 11 s on 16 vCPUs (AMD EPYC).", "r²SCAN single point with density of states (6 atoms, 128 k-points, 1,024-point k-mesh for the density of states): 13 s on 4 vCPUs (AMD EPYC).", "r²SCAN+SOC single point with density of states (6 atoms, 128 k-points, 1,024-point k-mesh for the density of states): 25 s on 16 vCPUs (AMD EPYC).", "Together these used 20 vCPU-minutes."]}}